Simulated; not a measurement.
{"formula": "WSi2", "space_group": "I4/mmm", "property": "core-level shift in X-ray photoemission", "of": {"line": "W 4f", "reference": "tungsten, in space group 229"}, "method": {"name": "r²SCAN without spin–orbit coupling, with a core electron lifted to the Fermi level on one atom in a supercell of 27 atoms, and the valence electrons relaxed (ΔSCF). Our own script subtracts the reference crystal's result", "program": "VASP 6.6.1", "known_error": "In our tests on 43 lines of metals it missed the measured shifts by 0.3 eV on average, and Pd's and Pt's in intermetallics were about 0.6 too high."}, "notes": ["A positive shift is a higher binding energy than the reference's. The initial-state part is from the level's depth in the ground state, and the screening part is positive where the hole is screened less well than in the reference. Satellites, vibrations and surfaces are left out.", "The level's depth is from the crystal's own cell, and the screening part from two runs of the supercell with the same settings, with the hole and without. There the hole's atom is a species of its own, and the others may have softer PAW files.", "The reference was calculated at its measured structure."], "caution": "Some of these results are doubtful; see the notes after them.", "values": {"binding_energy_from_the_fermi_level_eV": 31.37, "binding_energy_shift_eV": -0.03, "initial_state_part_eV": -0.34, "screening_part_eV": 0.31, "counted_from": "the Fermi level", "reference_counted_from": "the Fermi level"}, "structure": {"cell": {"a": 3.212, "c": 7.803}, "sites": [["W", "2a", 0, 0, 0], ["Si", "4e", 0, 0, 0.3349]], "relaxed_in": "r²SCAN", "starting_structure": "a measured one from the Crystallography Open Database"}, "ground_state": {"method": "r²SCAN", "program": "our DFT code", "energy_above_hull_meV_per_atom": 0, "magnetic_order": "none"}, "notes_on_the_results": {"notes": ["The supercell has few carriers with which to screen the hole, and its Fermi level rises by 0.4 eV, so the energy may be too high by up to that much.", "The remaining notes are on the crystal's structure and ground state.", "Learned potentials relaxed some other structures of this formula and put them higher, and DFT didn't calculate them, so one may still be lower."]}, "run_times": {"this_property": ["VASP, r²SCAN ground state with its core levels, 2 runs: 26 s (1 atom, 24×24×24 k-mesh) and 27 s (3 atoms, 5,400 k-points) on 16 vCPUs (AMD EPYC).", "VASP, r²SCAN ΔSCF core-level binding energy from a ground state and a core-hole run, 2 runs (27 atoms, 4×4×4 k-mesh): 2.7 to 5.2 min each on 16 vCPUs.", "Together these used 2.4 vCPU-hours.", "Its runs, timed or not, include those on its reference."]}}